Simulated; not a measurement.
{"formula": "CrFeAs4", "space_group": "P2/m", "property": "electric field gradients and quadrupole couplings", "method": {"name": "r²SCAN", "program": "dft", "known_error": "In our tests on 74 crystals, none a known magnet or with a U, 83 quadrupole couplings lay typically 10% from the measured ones, but small ones can be far off, and in four salts with nearly degenerate d orbitals Fe's Mössbauer splittings were mostly 1.6 to 3 times too large."}, "notes": ["The gradients are for atoms at rest. Vzz is the tensor's principal value of largest size. A coupling is the size of eQVzz/h, for the isotope's tabulated quadrupole moment Q (Stone, IAEA, INDC(NDS)-0833, 2021). A site's number counts its element's sites in the structure's order.", "The gradients are those of the magnetic state, whose order, uneven filling of the orbitals or slight distortion can give a site a gradient or an asymmetry that the structure's symmetry forbids. Where it makes a site's atoms differ, the largest is given. An NQR line leaves out the hyperfine field of that order, which would split it.", "The remaining notes are on the crystal's structure and ground state.", "r²SCAN puts the magnetic metals Cr, Fe and Co too low in energy beside many of their compounds, so one that has been made can seem unstable, most of all where that element is among its competing phases.", "r²SCAN can give a metal moments that are too large, or that the real one lacks, and can choose the wrong order."], "caution": "Some of these results are doubtful; see the notes after them.", "structure": {"cell": {"a": 5.363, "b": 2.978, "c": 6.18, "beta": 89.89}, "sites": [["Cr", "1a", 0, 0, 0], ["Fe", "1h", 0.5, 0.5, 0.5], ["As", "2m", 0.1821, 0, 0.3759], ["As", "2n", 0.3356, 0.5, 0.8604]], "relaxed_in": "r²SCAN", "starting_structure": "a calculated one from the Materials Project"}, "values": {"sites": {"Cr": {"Vzz_1e21_V_per_m2": -3.51, "asymmetry": 0.14, "isotope": "53Cr", "quadrupole_coupling_size_MHz": 12.7, "highest_NQR_line_MHz": 6.39}, "Fe": {"Vzz_1e21_V_per_m2": -9.55, "asymmetry": 0.91}, "As1": {"Vzz_1e21_V_per_m2": -20.4, "asymmetry": 0.35, "Vzz_axis": "at 47° to its shortest bond (to Fe)", "isotope": "75As", "quadrupole_coupling_size_MHz": 153, "highest_NQR_line_MHz": 78.1}, "As2": {"Vzz_1e21_V_per_m2": -18.2, "asymmetry": 0.11, "Vzz_axis": "at 21° to its shortest bond (to Fe)", "isotope": "75As", "quadrupole_coupling_size_MHz": 137, "highest_NQR_line_MHz": 68.6}}}, "ground_state": {"method": "r²SCAN", "program": "dft", "energy_above_hull_meV_per_atom": 28, "magnetic_order": "antiferromagnetic"}, "notes_on_the_results": {"notes": ["By Löwdin's projections, As1's p orbital along the axis of Vzz holds 1.36 electrons, and the two across it 1.06 each on average; As2's p orbital along the axis of Vzz holds 1.34 electrons, and the two across it 1.07 each on average. These counts move charge from anions to cations, so they compare only between sites with like neighbours, and to about 0.03 electron. In our tests such counts followed large changes of a gradient, but not always those of about 10%.", "At Cr and Fe, a coarser mesh of k-points may change the gradient by up to a quarter, or by 0.04 × 10²¹ V/m² where it is small.", "Where the asymmetry is near 1, Vzz's sign and axis say little."]}, "run_times": {"this_property": ["r²SCAN single point with electric field gradients, 2 runs (12 atoms, spin-polarised): 2.8 min (480 k-points) and 4.3 min (960 k-points) on 16 vCPUs (AMD EPYC).", "r²SCAN single point (12 atoms, 480 k-points, spin-polarised): 2.9 min on 16 vCPUs (AMD EPYC).", "Together these used 2.6 vCPU-hours."]}}